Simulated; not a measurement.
{"formula": "CaSb2O6", "space_group": "P-31m", "property": "lattice thermal conductivity", "of": {"temperature_K": 600}, "method": {"name": "the phonons' Boltzmann equation with three-phonon, four-phonon and isotope scattering, and wave-like tunnelling between branches, on forces from r²SCAN", "program": "The DFT code, phono3py 4.13 and FourPhonon 1.3, with our own scripts for the force constants", "known_error": "In our test of r²SCAN near 300 K on 44 crystals that are bonded in three dimensions, it lay typically 13% above single crystals' measured values and 50% above polycrystals', and one in ten was off by a factor of 2."}, "notes": ["The conductivity is a mean over directions, for the perfect lattice as it is at 0 K, whether or not that survives to this temperature.", "The force constants were fitted to the forces in 100 randomly displaced supercells, with Born charges found by perturbation theory with r²SCAN.", "The strongest bonds set the cubic forces' share, which says little of a loosely held atom.", "The carriers' medians are weighted by the heat that each mode carries, and that of the free path needn't be the product of the other two. These medians follow whichever modes still carry the heat, so more scattering can raise them.", "The carriers' speed along a direction is only its part that way, and the figures that name no direction are of the mean.", "Branches are counted from the lowest at each wavevector.", "The phonons' mesh has 1,331 wavevectors, and a listed mode's share of the heat is that of all its equivalent wavevectors together. The modes nearest Γ also stand for the longer waves that the mesh misses, so their shares, and those of the lowest frequencies, depend on the mesh.", "Tunnelling between branches is in the conductivity, and is left out of the shares of the heat and of the medians.", "The grains' walls are taken to scatter every phonon. The values by axis within one grain have the bulk crystal's tunnelling.", "Wavevectors q are in the reciprocal axes of the conventional cell.", "The values leave out spin–orbit coupling.", "The remaining notes are on the crystal's structure and ground state.", "The gap in r²SCAN is typically 20 to 30% too narrow, by our tests."], "structure": {"cell": {"a": 5.257, "c": 5.032}, "sites": [["Ca", "1a", 0, 0, 0], ["Sb", "2d", "1/3", "2/3", 0.5], ["O", "6k", 0.3682, 0, 0.2832]], "relaxed_in": "r²SCAN", "starting_structure": "a measured one from the Crystallography Open Database"}, "values": {"conductivity_W_per_m_K": 6.1, "conductivity_by_axis_W_per_m_K": {"a": 7.7, "b": 7.7, "c": 2.9}, "isotopically_pure_conductivity_W_per_m_K": 6.2, "conductivity_in_100_nm_grains_W_per_m_K": 4.7, "conductivity_by_axis_within_one_100_nm_grain_W_per_m_K": {"a": 6.0, "b": 6.0, "c": 2.2}, "frequency_below_which_heat_is_carried_in_100_nm_grains_cm-1": {"50%": 99, "90%": 302}, "percent_of_heat_by_the_lowest_three_branches_in_100_nm_grains": 66, "lattice_thermal_diffusivity_mm2_per_s": 2.2, "isochoric_heat_capacity_MJ_per_m3_K": 2.84, "heat_carriers": {"median_free_path_nm": 19, "median_speed_km_per_s": 3.0, "median_lifetime_ps": 5.9, "percent_of_heat_capacity_that_carries_half_the_heat": 1.8}, "heat_carriers_along_the_best_direction": {"median_speed_km_per_s": 2.5, "median_lifetime_ps": 5.9, "percent_of_heat_capacity_that_carries_half_the_heat": 1.1}, "heat_carriers_along_the_worst_direction": {"median_speed_km_per_s": 1.7, "median_lifetime_ps": 7.3, "percent_of_heat_capacity_that_carries_half_the_heat": 0.56}, "frequency_below_which_heat_is_carried_cm-1": {"50%": 87, "90%": 264}, "percent_of_heat_by_frequency_cm-1": {"0 to 50": 23, "50 to 100": 36, "100 to 150": 20, "150 to 200": 8, "200 to 250": 4, "250 to 300": 2, "300 to 350": 3, "over 350": 5}, "percent_of_heat_by_branch": {"1": 19, "2": 21, "3": 32, "4": 10, "5": 1, "6": 2, "7 to 27": 14}, "modes_that_carry_the_most_heat": [{"branch": 3, "at": "q = (1/11, 0, 0)", "equivalent_wavevectors": 6, "frequency_cm-1": 47, "speed_km_per_s": 7.0, "lifetime_ps": 23, "percent_of_heat": 5.6}, {"branch": 1, "at": "q = (1/11, 0, 1/11)", "equivalent_wavevectors": 12, "frequency_cm-1": 29, "speed_km_per_s": 3.1, "lifetime_ps": 37, "percent_of_heat": 2.9}, {"branch": 3, "at": "q = (1/11, 0, 1/11)", "equivalent_wavevectors": 12, "frequency_cm-1": 53, "speed_km_per_s": 6.2, "lifetime_ps": 7.2, "percent_of_heat": 2.3}, {"branch": 2, "at": "q = (1/11, 0, 1/11)", "equivalent_wavevectors": 12, "frequency_cm-1": 30, "speed_km_per_s": 3.5, "lifetime_ps": 22, "percent_of_heat": 2.3}, {"branch": 2, "at": "q = (1/11, 0, 0)", "equivalent_wavevectors": 6, "frequency_cm-1": 25, "speed_km_per_s": 3.8, "lifetime_ps": 28, "percent_of_heat": 2.0}, {"branch": 3, "at": "q = (1/11, 1/11, 0)", "equivalent_wavevectors": 6, "frequency_cm-1": 81, "speed_km_per_s": 6.7, "lifetime_ps": 12, "percent_of_heat": 1.9}, {"branch": 1, "at": "q = (1/11, 0, 0)", "equivalent_wavevectors": 6, "frequency_cm-1": 20, "speed_km_per_s": 2.9, "lifetime_ps": 45, "percent_of_heat": 1.8}, {"branch": 3, "at": "q = (1/11, 1/11, 1/11)", "equivalent_wavevectors": 6, "frequency_cm-1": 80, "speed_km_per_s": 6.1, "lifetime_ps": 14, "percent_of_heat": 1.8}], "heat_capacity_weighted_anharmonic_linewidth_percent_of_frequency": 2.0, "cubic_forces_at_classical_thermal_displacements_percent_of_harmonic": 18, "four_phonon_percent_of_heat_carrying_phonons_scattering": 9, "tunnelling_percent_of_conductivity": 6}, "ground_state": {"method": "r²SCAN", "program": "dft", "energy_above_hull_meV_per_atom": 0, "magnetic_order": "none"}, "notes_on_the_results": {"notes": ["The conductivity would be 9% higher without four-phonon scattering, and 1% higher in the relaxation-time approximation.", "Our own correction for the longest sound waves, which phono3py's mesh samples poorly, gives 8% of the conductivity.", "Tunnelling isn't calculated again for the mean values without four-phonon scattering, with one isotope of each element and in grains, but is held at 0.34 W/(m K).", "By the fitted force constants, the lowest optical mode at Γ is 142 cm⁻¹, moving the atoms mostly along c, with 94% of its kinetic energy on Sb; and the lowest mode of the waves that double the cell, at A, is 71 cm⁻¹, moving the atoms mostly perpendicular to c, with 74% of its kinetic energy on Sb and 26% on O.", "A separate calculation of its harmonic spectrum, by frozen waves, found no imaginary mode at its own wavevectors."]}, "run_times": {"this_property": ["Drawing of randomly displaced supercells: 1 s on 4 vCPUs (AMD EPYC).", "r²SCAN single point, 90 runs: from 7 s (27 atoms, 9 k-points) to 29 s (45 atoms, 9 k-points) on 4 vCPUs (AMD EPYC), summing to 24 min.", "r²SCAN single point, 14 runs (45 atoms, 12 k-points): 8 to 15 s each on 16 vCPUs (AMD EPYC), summing to 2.3 min.", "r²SCAN DFPT permittivity and Born charges with their ground state (9 atoms, 96 k-points, further k-points of its own for the field's response): 30 s on 4 vCPUs (AMD EPYC).", "phono3py and FourPhonon, phonon Boltzmann transport with three-phonon scattering and randomly sampled four-phonon processes, after a fit of force constants to given forces (9 atoms, 1,331 three-phonon q-points): 4.0 min on 16 vCPUs (AMD EPYC).", "Together these used 3.4 vCPU-hours."]}}